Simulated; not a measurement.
{"fragment": "CO", "formula": "CO", "face": "Mo₃Si(110)", "about": "Part of a network of reactions for the thermal atomic layer deposition of Mo3Si on itself. The slab was cut from the crystal at rev-vdW-DF2's lattice (a = 4.891 Å), and is 6.7 Å thick, with its lowest 44% of atoms held and Si outermost. In rev-vdW-DF2 it had the lowest surface energy of 15 endings of 5 low-index faces that aren't polar, each in its smallest cell, at chemical potentials midway between those of the film's equilibria with its two neighbouring solids. In rev-vdW-DF2's tests of this slab with Cl, CO and an adatom, a finer k-mesh than the energies' moved an energy of adsorption by up to 0.008 eV (0.5%), a wider cell (where the site was the same) by 0.005 eV (0.3%), and more held layers by 0.05 eV (3.1%), where the percentages are of those energies' mean size.", "method": "Plane-wave PAW DFT. rev-vdW-DF2 made the structures and vibrations, from starts that learned potentials proposed, and r²SCAN+rVV10, optB88-vdW and RPBE are single points on those structures. optB88-vdW is close kin to rev-vdW-DF2, so their agreement shows little, and RPBE has no dispersion, so it binds large fragments too weakly. A star marks what is adsorbed. Each fragment is alone in its cell on a clean face, where a film that grows is crowded and rough. Energies are electronic, with no zero-point energy unless they say so. The slab is Mo48Si24, with its lowest 32 atoms held, in a cell of 1.35 nm² by 22.5 Å, with a dipole correction. Its k-mesh is 2×2 shifted for structures and 3×3 shifted for energies, which are extrapolated from a Gaussian smearing of 0.2 eV. Each energy had a search for lower electronic states. rev-vdW-DF2's also tested for a magnet, and the other methods have spin only where it found one. Free molecules and solids were relaxed in rev-vdW-DF2 too, in cells and meshes of their own, and each method has one cutoff for them and the slab. Atoms count as bonded within 1.22 times the sum of their covalent radii plus 0.1 Å, and hollows of different stacking aren't told apart. Wavenumbers are with the slab held still, so by the reduced mass the stretch of a bond to one of its atoms is too low, by up to about half where that atom is much the lighter.", "search": "The learned potential PET-MAD relaxed 40 starts, which were made by docking it at random sites. It then tried 16 changes to the lowest. Another learned potential relaxed 48 more starts. DFT relaxed 2 of the proposed structures.", "known_errors": ["Against 9 binding energies of H, O and small molecules on Ru, Rh and Ir, derived from measurements, the mean absolute error was 0.33 eV (29% of the mean size) in rev-vdW-DF2, 0.49 (43%) in r²SCAN+rVV10, 0.33 (29%) in optB88-vdW and 0.29 (25%) in RPBE. In rev-vdW-DF2, all of them were too strong. RPBE's error is mostly that of NH₃ and two alkanes, which it binds too weakly or not at all. In rev-vdW-DF2, 7 differences between them of over 0.2 eV (0.61 on average) were 25% off, and 100% had the right sign. So rev-vdW-DF2 missed our pass mark (0.2 eV and 25%, with differences under 50% off and 85% right in sign). Trends between faces are barely tested. No measured case had a halogen, a precursor or a large ligand, or was on Mo or a compound.", "A random 75 early fragments were searched again, about three times as hard and from another seed. In rev-vdW-DF2 that found a state over 0.1 eV lower (3% of a mean formation energy) in 6 of them, by at most 0.8 eV. The larger ones among them had had about 50 to 65 starts on PET-MAD, where later ones have 112."], "adsorption_energy_eV": {"reaction": "CO(g) → CO*", "rev-vdW-DF2": -1.69, "r²SCAN+rVV10": -1.72, "optB88-vdW": -1.66, "RPBE": -1.3, "range": "0.42 eV, 26% of their mean size (0.06 eV without RPBE)", "signs": "agree"}, "formation_energy_eV": {"reaction": "CH4(g) + H2O(g) → CO* + 3 H2(g)", "rev-vdW-DF2": 1.07, "r²SCAN+rVV10": 1.35, "optB88-vdW": 0.98, "RPBE": 1.42, "range": "0.44 eV, 37% of their mean size (0.37 eV without RPBE)", "signs": "agree"}, "desorption": {"about": "Whole, by detailed balance with an ideal gas, assuming that every collision sticks with no barrier, on 15 sites a nm². It may react sooner. The adsorbate's atoms vibrate harmonically on a rigid slab, with imaginary modes and those under 50 cm⁻¹ raised to that, which understates the entropy of what is loosely bound.", "°C": [200, 300, 400], "rev-vdW-DF2_zero_point_change_on_adsorbing_eV": 0.07, "free_energy_of_adsorption_at_10_Pa_eV": {"rev-vdW-DF2": [-0.53, -0.3, -0.07], "r²SCAN+rVV10": [-0.56, -0.33, -0.11], "optB88-vdW": [-0.5, -0.27, -0.04], "RPBE": [-0.14, 0.09, 0.32]}, "log10_rate_constant_per_s": {"rev-vdW-DF2": [-1.4, 1.5, 3.6], "r²SCAN+rVV10": [-1.8, 1.2, 3.3], "optB88-vdW": [-1.1, 1.8, 3.8], "RPBE": [2.7, 4.9, 6.5], "range": [4.5, 3.7, 3.2], "range_without_RPBE": [0.7, 0.6, 0.5]}}, "in_rev-vdW-DF2": {"bonded": "C to 1 Mo", "bonds_to_the_slab_Å": {"C1–Mo(s)": [2.02]}, "own_bonds_Å": {"C1–O2": 1.16}, "bader_charge_e": -0.33, "bader_charges_e": {"C1": 0.78, "O2": -1.11}, "work_function_eV": {"clean": 4.7, "with_it": 4.89}, "d_band_centre_of_the_bonded_atoms_when_clean_eV": -0.28, "largest_move_of_a_slab_atom_Å": 0.18, "wavenumbers_cm-1": "64 65 376 414 424 1950", "poses_and_their_eV_above_it_on_the_structures_mesh": [["C to 1 Mo", 0.0], ["no bond to the slab", 1.54]], "structure_Å": "C1 0.00 0.00 1.61; O2 0.02 0.02 2.76; Mo(s) -0.05 -0.07 -0.41"}, "run_times": ["a search for a fragment's poses with the learned potential PET-MAD (74 atoms): 172 s on 16 vCPUs (AMD EPYC).", "relaxations with a learned potential, and not DFT (74 atoms): 8 s on one shared H100.", "rev-vdW-DF2 relaxation of a slab, 3 runs (72 to 74 atoms): 31 to 305 s each on 16 vCPUs (AMD EPYC).", "rev-vdW-DF2 single point on a slab, with a search for lower electronic states, 3 runs (72 to 74 atoms): 19 to 452 s each on 16 vCPUs (AMD EPYC).", "r²SCAN+rVV10 single point on a slab, with a search for lower electronic states, 2 runs (72 to 74 atoms): 95 to 203 s each on 16 vCPUs (AMD EPYC).", "optB88-vdW single point on a slab, with a search for lower electronic states, 2 runs (72 to 74 atoms): 30 to 76 s each on 16 vCPUs (AMD EPYC).", "RPBE single point on a slab, with a search for lower electronic states, 2 runs (72 to 74 atoms): 39 to 74 s each on 16 vCPUs (AMD EPYC).", "rev-vdW-DF2 force constants of an adsorbate by finite differences in the DFT code (74 atoms): 283 s on 16 vCPUs (AMD EPYC)."]}